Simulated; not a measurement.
{"formula": "S", "space_group": "R-3", "property": "sound speeds, the Debye temperature, and rough estimates of the thermal conductivity", "method": {"name": "Christoffel's equation for sound, starting from the crystal as relaxed in r²SCAN+rVV10", "program": "dft", "run_in": "r²SCAN+rVV10", "by_quantity": ["Debye temperature, longitudinal speed of sound, transverse speed of sound: r²SCAN+rVV10, from the elastic constants"], "in_general": "The elastic constants, from strained cells in the ground state's own method, give the speeds and the Debye temperature. Cahill's model gives the conductivity of a glass, and Slack's formula a rough one for the crystal, with no scattering calculated and the anharmonicity guessed from Poisson's ratio. In our test on 51 measured crystals, with r²SCAN's elastic constants, Slack's was typically off by a factor of 2.6, either way. The ground state's own program gives the stresses. Our own scripts fit the elastic constants to them, and apply the published formulas.", "caveats": ["Its strongest bonds join up in one direction at most, so the forces between its chains, molecules, ions or lone atoms set most of its speeds. Vibrations, which are left out, would soften those forces. Cahill's model counts every atom, and so can be too high for a crystal of stiff molecules."]}, "notes": ["Its strongest bonds join up in one direction at most, so the forces between its chains, molecules, ions or lone atoms set most of its speeds. Vibrations, which are left out, would soften those forces. Cahill's model counts every atom, and so can be too high for a crystal of stiff molecules."], "structure": {"cell": {"a": 10.724, "c": 4.176}, "sites": [["S", "18f", 0.0425, 0.1917, 0.1062]], "relaxed_in": "r²SCAN+rVV10", "starting_structure": "a measured one from the Crystallography Open Database"}, "values": {"longitudinal_sound_speed_of_a_polycrystal_in_km/s": 3.38, "shear_sound_speed_of_a_polycrystal_in_km/s": 2.02, "Debye_mean_of_the_sound_speeds_in_km/s": 2.16, "highest_sound_speed_in_any_direction_in_km/s": 4.06, "lowest_sound_speed_in_any_direction_in_km/s": 1.57, "acoustic_impedance_of_a_polycrystal_in_MRayl": 7.8, "Debye_temperature_from_the_elastic_constants_in_K": 226, "least_lattice_thermal_conductivity_at_300_K_by_Cahill's_model_in_W/(m_K)": 0.49, "lattice_thermal_conductivity_at_300_K_by_Slack's_formula_in_W/(m_K)": 1.8}, "notes_on_the_results": {"notes": ["Sound, from the elastic constants by the DFT code's r²SCAN+rVV10: in a polycrystal 3.38 km/s lengthwise and 2.02 in shear, from a bulk modulus of 13.8 GPa, a shear modulus of 9.4 GPa and a density of 2.30 g/cm³. Its acoustic impedance is 7.8 MRayl.", "The three waves' speeds in km/s are 3.93, 2.53 and 1.70 along a; 2.77, 1.91 and 1.91 along c. Over all directions they range from 1.57 to 4.06.", "Debye temperature: 226 K, from a mean speed of 2.16 km/s, which is over the single crystal's directions and weights the slowest waves most.", "Cahill's model gives 0.49 W/(m K) at 300 K for the conductivity that its lattice would have as a glass, which is roughly the least that it could have.", "Slack's formula gives 1.8 W/(m K) at 300 K, for 6 atoms in the primitive cell and a Grüneisen parameter of 1.38, which is only guessed from Poisson's ratio, 0.22. No scattering of phonons was calculated."]}, "run_times": {"this_calculation": ["r²SCAN+rVV10 relaxation in a fixed cell for the elastic constants, 5 runs (6 atoms, 160 k-points): from 5 s (1 step) to 26 s (6 steps) on 16 vCPUs, summing to 58 s."]}}